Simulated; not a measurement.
{"formula": "Hf2RuPt5", "space_group": "Pbam", "property": "optical response and colour of a metal", "method": {"name": "r²SCAN", "program": "dft", "known_error": "In our tests on 21 metals, its reflectance near 633 nm missed the measured one by 4 percentage points in the median, but by 19 to 28 in copper, TiN and AuAl₂, and in an earlier test by 38 in VN."}, "notes": ["The spectrum is that of independent particles, without local fields or spin–orbit coupling. The free electrons' damping isn't calculated, but taken as 0.1 eV. The transitions between bands are smeared by 0.1 eV, and their lifetimes, which would smooth peaks and dips, are left out.", "A reflectance is a flat surface's at normal incidence, and the colour is that of its mirror reflection in daylight. They and ε are means over polarisations. The film is free-standing and has that mean ε, and the sunlight is AM1.5G. The sphere is far smaller than the wavelength, and a value for a range is a mean over photon energy.", "The lowest plasmon is taken as the first energy at which ε₁ rises through zero with an ε₂ under 2, or under 5 if that zero is sharp. The strongest peak of energy loss can lie far higher. Over 8 eV ε₁ often grazes zero, so the plasmon can be many eV wide, and another zero could have counted. Its energy hasn't been tested against measurement."], "values": {"unscreened_plasma_energy_of_free_electrons_eV": 3.5, "least_unscreened_plasma_energy_over_polarisations_eV": 3.36, "polarisation_of_plasmon_and_onset": "none, as they are those of the mean ε", "lowest_plasmon_eV": 13.52, "interband_onset_eV": null, "reflectance_percent": {"450 nm": 53, "550 nm": 52, "633 nm": 51, "650 nm": 52}, "permittivity_at_633_nm": {"ε1": 13, "ε2": 23}, "interband_ε2": {"0.5 eV": 42, "0.75 eV": 32, "1 eV": 27, "1.25 eV": 20, "1.5 eV": 18, "2 eV": 22, "3 eV": 30, "5 eV": 12}, "colour_CIELAB": {"L*": 77, "a*": -1, "b*": -2, "C*": 2}, "sunlight_absorbed_by_an_opaque_piece_percent": 46, "daylight_through_a_10_nm_film_percent": 18, "width_of_hyperbolic_range_eV": 0.0, "absorption_of_a_small_sphere_in_water_um2_per_um3": {"400 to 700 nm": 7.5, "700 to 1350 nm": 4.4}, "mean_interband_ε2_from_800_to_2500_nm": 26}, "structure": {"cell": {"a": 5.659, "b": 11.319, "c": 3.957}, "sites": [["Hf", "4g", 0.2396, 0.1215, 0], ["Ru", "2b", 0, 0, 0.5], ["Pt", "2d", 0, 0.5, 0.5], ["Pt", "4g", 0.2479, 0.3765, 0], ["Pt", "4h", 0.0068, 0.7509, 0.5]], "relaxed_in": "r²SCAN", "starting_structure": "a guess, made by putting other elements into another crystal's structure, and relaxing or resizing it with learned potentials"}, "ground_state": {"method": "r²SCAN", "program": "dft", "energy_above_hull_meV_per_atom": 7, "magnetic_order": "none"}, "notes_on_the_results": {"notes": ["The free electrons' plasma energy is 3.50 eV (3.7 along a, 3.5 along b and 3.4 along c). The mean ε₁ first rises through zero at 0.82 eV, but with an ε₂ of 34 that is too damped to count as a plasmon. The lowest zero that is sharp, or has little loss, is the plasmon at 13.52 eV.", "Up to 8 eV, the mean ε₂ of the transitions between bands has a local peak of 30 at 3.0 eV. It is already over 1 at 0.3 eV, the lowest energy that is looked at, so no onset is given. A clear window, in which it stays under 1 just above the plasmon, is looked for only where the plasmon lies under 5 eV.", "At 633 nm, depending on the polarisation, it reflects 52% along a, 53% along b and 49% along c, a contrast of 4 points.", "The absorption of a small sphere of it in water has no strong, clear peak between 0.5 and 5 eV, but rises to 42 μm² per μm³ by 5 eV. The sphere's plasmon needs ε₁ near −3.5 and a small ε₂.", "From 0.67 eV to 0.96 eV, ε₁ is negative for one polarisation and positive for another, and that is the widest of several such stretches. But to count as hyperbolic it has to be larger in size than ε₂ in both, and no such range is 0.05 eV wide. Within that stretch it comes nearest at 0.82 eV, where ε is 6.4 + 39i along a, −0.07 + 38i along b and −6.3 + 26i along c."]}, "run_times": {"this_property": ["r²SCAN single point with independent-particle optics (16 atoms, 240 k-points, 120-point k-mesh for the optics, 317 bands, k·p interpolation between the k-points): 10 min on 4 vCPUs (Intel Xeon)."]}}